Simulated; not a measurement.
{"formula": "PdAu15", "space_group": "P-6m2", "property": "electric field gradients and quadrupole couplings", "method": {"name": "r²SCAN", "program": "dft", "known_error": "In our tests on 74 crystals, 83 quadrupole couplings of various elements lay typically 10% from the measured ones, and within 25% four times in five, though small ones can be far off."}, "notes": ["Spin–orbit coupling is left out, which can move the gradients at and beside Au. In our tests it moved some heavy elements' by next to nothing, and Bi's in Bi₂Se₃ by over half."], "caution": "Some of these results are doubtful; see the notes after them.", "structure": {"cell": {"a": 5.758, "c": 9.695}, "sites": [["Pd", "1a", 0, 0, 0], ["Au", "1b", 0, 0, 0.5], ["Au", "2h", "1/3", "2/3", 0.2499], ["Au", "3j", 0.4997, 0.5003, 0], ["Au", "3k", 0.5004, 0.4996, 0.5], ["Au", "6n", 0.8342, 0.1658, 0.247]], "relaxed_in": "r²SCAN", "starting_structure": "a calculated one from the Alexandria database"}, "values": {"sites": null}, "ground_state": {"method": "r²SCAN", "program": "dft", "energy_above_hull_meV_per_atom": 9, "magnetic_order": "none"}, "notes_on_the_results": {"notes": ["The gradients are for atoms at rest. Vzz is the tensor's principal value of largest size, in 10²¹ V/m², and η its asymmetry. C_Q is the size of eQVzz/h, for ¹⁹⁷Au, which has spin 3/2 and Q = +547 mb (Stone, IAEA, INDC(NDS)-0833, 2021). A site's number counts its element's sites in the structure's order. None is given as a value, since a gradient at Au didn't settle.", "The gradient at Au1 didn't settle, since its Vzz of about +1.91 changes by 0.68 on a coarser mesh of k-points.", "At Au2, Vzz = +1.58 along c and η = 0, so ¹⁹⁷Au has C_Q = 20.9 MHz and its NQR line at 10.4 MHz. A coarser mesh of k-points changes it by 25%.", "The gradient at Au3 didn't settle, since its Vzz of about −3.12 changes by 1.08 on a coarser mesh of k-points.", "The gradient at Au4 didn't settle, since its Vzz of about +1.39 changes by 0.57 on a coarser mesh of k-points.", "At Au5, Vzz = +1.73 towards a neighbouring Au and η = 0.45, so ¹⁹⁷Au has C_Q = 22.9 MHz and its NQR line at 11.9 MHz. A coarser mesh of k-points changes it by 24%.", "By Löwdin's projections, Au2's d orbitals hold 9.77 electrons, and dxy + dx²−y² − (dxz + dyz)/2 − dz² is −0.01, with z along the axis of Vzz; Au5's d orbitals hold 9.78 electrons, and dxy + dx²−y² − (dxz + dyz)/2 − dz² is 0.00, with z along the axis of Vzz. These counts move charge from anions to cations, so they compare only between sites with like neighbours, and to about 0.03 electron. A positive imbalance makes Vzz more positive, but uneven p orbitals, which aren't counted, often outweigh it.", "Vzz at other sites: Pd +0.68. Vzz at Pd is unsure, since it changes much with the k-points.", "At another element's site that isn't called unsure, a coarser mesh of k-points may change the gradient by up to a quarter, or by 0.04 × 10²¹ V/m² where it is small."]}, "run_times": {"this_property": ["r²SCAN single point with electric field gradients (16 atoms, 847 k-points, 800 eV cutoff): 72 s on 16 vCPUs (Intel Xeon).", "r²SCAN single point with electric field gradients (16 atoms, 405 k-points, 800 eV cutoff): 82 s on 4 vCPUs (AMD EPYC).", "r²SCAN single point (16 atoms, 1,008 k-points): 44 s on 16 vCPUs (Intel Xeon).", "Together these used 36 vCPU-minutes."]}}